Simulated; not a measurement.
{"formula": "La5Zn2O2", "space_group": "Ima2", "property": "Bader charges", "method": {"name": "r²SCAN+rVV10, with Bader's analysis of the density", "program": "our DFT code", "known_error": "In our tests on over 100 crystals, our DFT code's and VASP's mean charges of an element differed by 0.01 e in the median, and by about 0.3 e at most, in perchlorates, where our DFT code's match a calculation with all the electrons."}, "notes": ["Sites are numbered by element in the order of the structure's list, and are given only where an element's atoms differ by 0.05 e or more.", "A Bader charge is not an oxidation state: in a salt it's usually smaller, and in an alloy it also counts how the atoms share the space.", "Our own script averages the atoms' charges, and gives any maximum of the density on a bond between two like atoms of a non-metal or metalloid to those atoms.", "Electrons between the atoms, as in an electride, count as an atom's unless the density has a maximum there."], "values": {"mean_charges_e": {"La": 1.24, "Zn": -1.66, "O": -1.43}, "charges_of_unlike_sites_e": {"La1": 1.44, "La2": 1.09, "La3": 1.29}, "mean_basin_volumes_Å3": {"La": 26.5, "Zn": 36.4, "O": 14.2}}, "structure": {"cell": {"a": 18.608, "b": 6.943, "c": 7.24}, "sites": [["La", "4b", 0.25, 0.213, 0], ["La", "8c", 0.0237, 0.2429, 0.0237], ["La", "8c", 0.1379, 0.6092, 0.8039], ["Zn", "8c", 0.1279, 0.0337, 0.7543], ["O", "4a", 0, 0, 0.2807], ["O", "4b", 0.25, 0.0238, 0.2767]], "relaxed_in": "r²SCAN+rVV10", "starting_structure": "a calculated one from the Alexandria database"}, "ground_state": {"method": "r²SCAN+rVV10", "program": "our DFT code", "energy_above_hull_meV_per_atom": 74, "magnetic_order": "none"}, "notes_on_the_results": {"notes": ["The remaining notes are on the crystal's structure and ground state.", "Started from a learned potential's guess instead, DFT relaxes the crystal into another form, with space group Ima2 and 26.18 Å³ per atom, which is 10 meV per atom lower, and which the energy above the hull doesn't count."]}, "run_times": {"this_property": ["Our DFT code, r²SCAN+rVV10 single point with Bader charges (18 atoms, 200 k-points): 47 s on 16 vCPUs (AMD EPYC)."]}}